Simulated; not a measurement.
{"formula": "LiSbO2", "space_group": "P2_1/c", "property": "refractive index and optical absorption", "method": {"name": "r²SCAN+rVV10 by independent particles, moved to HSE06's gap, without excitons, local fields, phonons or spin–orbit coupling", "program": "dft", "known_error": "In our tests on 54 crystals with direct gaps over 1.2 eV, it missed the refractive index measured below the gap by 3% on average, while Abbe numbers were about a quarter too high, and absorption near the edge was often only half the measured."}, "notes": ["Local fields would lower the index and the absorption most for light polarised perpendicular to its layers. In our tests on four layered semiconductors, that index less the one within the layers was 0.2 to 0.6 too high, so a large birefringence may be half the real one, and a small one many times too small or of the wrong sign. If p, d or f levels of Sb form a band edge, spin–orbit coupling mixes them, which can brighten a weak or forbidden transition, though not one that parity forbids.", "Coordinates of k are in the reciprocal axes of the conventional cell.", "The remaining notes are on the crystal's structure and ground state.", "The gap in r²SCAN+rVV10 is typically 20 to 30% too narrow, by our tests."], "caution": "The crystal's structure or ground state is in some doubt; see the notes after the results.", "values": {"refractive_index_at_long_wavelengths": 1.97, "electronic_permittivity": 3.89, "refractive_index_at_589_nm": 2.04, "refractive_index_at_589_nm_by_polarisation": {"along b": 1.98, "along c": 2.05, "along a": 2.08}, "birefringence_at_long_wavelengths": 0.087, "birefringence_at_589_nm": 0.104, "abbe_number": 20, "onset_of_direct_absorption_at_1_per_μm_eV": 4.34, "onset_above_band_gap_eV": 0.17, "onset_of_direct_absorption_at_10_per_μm_eV": 4.43, "direct_absorption_at_589_nm_per_μm": 0, "efficiency_of_an_ideal_solar_cell_0.5_μm_thick_by_direct_absorption_percent": 0.0}, "structure": {"cell": {"a": 4.866, "b": 17.654, "c": 5.507, "beta": 90.03}, "sites": [["Li", "4e", 0.2293, 0.2131, 0.4325], ["Li", "4e", 0.2705, 0.7132, 0.4057], ["Sb", "4e", 0.2482, 0.5981, 0.9536], ["Sb", "4e", 0.252, 0.0983, -0.0199], ["O", "4e", 0.1423, 0.6181, 0.607], ["O", "4e", 0.1677, 0.6963, 0.0708], ["O", "4e", 0.3324, 0.1964, 0.0976], ["O", "4e", 0.3576, 0.118, 0.6336]], "relaxed_in": "r²SCAN+rVV10", "starting_structure": "a calculated one from the Materials Project"}, "ground_state": {"method": "r²SCAN+rVV10", "program": "dft", "energy_above_hull_meV_per_atom": 7, "magnetic_order": "none"}, "notes_on_the_results": {"notes": ["Every transition is moved up by 0.72 eV, which makes the least direct gap 4.34 eV, as in HSE06. The band gap in HSE06 is 4.17 eV, and without phonons nothing is absorbed between the two.", "The transition across r²SCAN+rVV10's least direct gap, at a point near k = (0.33, 0.08, −0.46), is forbidden or nearly so: its Kane energy 2|p|²/m is under 0.01 eV. The first transition at that point whose mean Kane energy is 1 eV or more lies 0.07 eV higher. But absorption is strong just above that gap, so the transition across the least direct gap doesn't describe the edge.", "The polarisations' onsets lie close together: their spread, from where one reaches 1 per μm to where all do, is 0.04 eV.", "Up to 11 eV, the mean ε₂, smoothed, has peaks of 4.9 at 5.1 eV, 3.8 at 5.9 eV and 4.7 at 7.2 eV.", "The onsets share the error of HSE06's gap. In our tests on crystals other than halides to which it gave 4 to 6 eV, HSE06 missed 14 measured band gaps by 0.4 eV on average, nearly always too narrow, and 28 edges of absorption by as much, either way.", "The remaining notes are on the crystal's structure and ground state.", "Learned potentials relaxed some other structures of this formula and put them higher, and DFT didn't calculate them, so one may still be lower."]}, "run_times": {"this_property": ["HSE06 single point with band energies (32 atoms, 12 k-points, bands at 8 k-points): 55 s on 16 vCPUs (AMD EPYC).", "r²SCAN+rVV10 single point with independent-particle optics, 2 runs (32 atoms, 36 k-points): 34 s (1 k-point for the optics, 57 empty bands) and 17 min (100 empty bands) on 16 vCPUs (AMD EPYC).", "Together these used 4.8 vCPU-hours."]}}